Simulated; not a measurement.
{"formula": "LaPtAgAl5", "space_group": "Imm2", "property": "electric field gradients and quadrupole couplings", "method": {"name": "r²SCAN", "program": "dft", "known_error": "These runs use's own PAW data, which differ from the ground state's."}, "notes": ["The gradients are for atoms at rest. Vzz is the tensor's principal value of largest size. A coupling is the size of eQVzz/h, for the isotope's tabulated quadrupole moment Q (Stone, IAEA, INDC(NDS)-0833, 2021). A site's number counts its element's sites in the structure's order.", "Spin–orbit coupling is left out, which can move the gradients at and beside Pt. In our tests it moved some heavy elements' by next to nothing, and Bi's in Bi₂Se₃ by over half.", "At La, Ag, Al1, Al2 and Al3, a coarser mesh of k-points may change the gradient by up to a quarter, or by 0.04 × 10²¹ V/m² where it is small.", "We haven't compared a gradient at Pt with measurement, so the known error doesn't cover it."], "caution": "Some of these results are doubtful; see the notes after them.", "structure": {"cell": {"a": 4.163, "b": 7.311, "c": 9.99}, "sites": [["La", "2a", 0, 0, 0], ["Pt", "2b", 0, 0.5, 0.244], ["Ag", "2b", 0, 0.5, 0.7546], ["Al", "2b", 0, 0.5, 0.0024], ["Al", "4d", 0, 0.1812, 0.6519], ["Al", "4d", 0, 0.1932, 0.3584]], "relaxed_in": "r²SCAN", "starting_structure": "a calculated one from the Open Quantum Materials Database"}, "values": {"sites": {"La": {"Vzz_1e21_V_per_m2": 12.4, "asymmetry": 0.19, "isotope": "139La", "quadrupole_coupling_size_MHz": 61.7, "highest_NQR_line_MHz": 13.2}, "Pt": {"Vzz_1e21_V_per_m2": 5.99, "asymmetry": 0.47, "Vzz_axis": "along b"}, "Ag": {"Vzz_1e21_V_per_m2": -1.51, "asymmetry": 0.21}, "Al1": {"Vzz_1e21_V_per_m2": -3.58, "asymmetry": 0.04, "isotope": "27Al", "quadrupole_coupling_size_MHz": 12.7, "highest_NQR_line_MHz": 3.81}, "Al2": {"Vzz_1e21_V_per_m2": -1.88, "asymmetry": 0.95, "isotope": "27Al", "quadrupole_coupling_size_MHz": 6.65, "highest_NQR_line_MHz": 1.77}, "Al3": {"Vzz_1e21_V_per_m2": -1.95, "asymmetry": 0.12, "isotope": "27Al", "quadrupole_coupling_size_MHz": 6.92, "highest_NQR_line_MHz": 2.07}}}, "ground_state": {"method": "r²SCAN", "program": "dft", "energy_above_hull_meV_per_atom": 55, "magnetic_order": "none"}, "notes_on_the_results": {"notes": ["By Löwdin's projections in the DFT code, Pt's d orbitals hold 9.02 electrons, and dxy + dx²−y² − (dxz + dyz)/2 − dz² is +0.01, with z along the axis of Vzz. These counts move charge from anions to cations, so they compare only between sites with like neighbours, and to about 0.03 electron. A positive imbalance makes Vzz more positive, but uneven p orbitals, which aren't counted, often outweigh it.", "The gradient at Pt is what is left of large parts that cancel.", "Where the asymmetry is near 1, Vzz's sign and axis say little."]}, "run_times": {"this_property": ["r²SCAN single point with electric field gradients (8 atoms, 2,880 k-points): 2.7 min on 4 vCPUs (Intel Xeon).", "r²SCAN single point with electric field gradients on a coarser k-mesh as a check (8 atoms, 1,215 k-points): 88 s on 4 vCPUs (Intel Xeon).", "r²SCAN single point (8 atoms, 576 k-points): 25 s on 4 vCPUs (AMD EPYC).", "Together these used 18 vCPU-minutes."]}}